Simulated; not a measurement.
{"formula": "Zr2Fe3Ni", "space_group": "P6_3/mmc", "property": "altermagnetism and spin splitting", "method": {"name": "r²SCAN", "program": "dft", "known_error": "Its classing of a given order agreed with a second analysis for all 137 antiferromagnets in our tests, so it is as sure as the calculated order and structure."}, "notes": ["The remaining notes are on the crystal's structure and ground state.", "r²SCAN puts the magnetic metals Cr, Fe and Co too low in energy beside many of their compounds, so one that has been made can seem unstable, most of all where that element is among its competing phases.", "r²SCAN can give a metal moments that are too large, or that the real one lacks, and can choose the wrong order."], "caution": "The crystal's structure or ground state is in some doubt; see the notes after the results.", "structure": {"cell": {"a": 4.948, "c": 8.241}, "sites": [["Zr", "4f", "1/3", "2/3", 0.0628], ["Fe", "6h", 0.831, 0.662, 0.25], ["Ni", "2a", 0, 0, 0]], "relaxed_in": "r²SCAN", "starting_structure": "a calculated one from the Alexandria database"}, "values": {"is_altermagnet": false, "largest_spin_moment_within_a_sphere_μB": 2.5}, "ground_state": {"method": "r²SCAN", "program": "dft", "energy_above_hull_meV_per_atom": 61, "magnetic_order": "antiferromagnetic", "kind_of_order_is_decided_in_this_method": false}, "notes_on_the_results": {"notes": ["In the calculated order, spins are parallel out to 4.29 Å, and opposed in all of the Fe–Fe pairs at 4.37 Å and in none at 4.95 Å. The real crystal's pattern can be another.", "It isn't an altermagnet, since an inversion takes one spin's atoms to the other's, which makes the two spins' bands the same at every k-point. None of the orders that were searched is one.", "The remaining notes are on the crystal's structure and ground state.", "The magnetic order is undecided, since the lowest states are too close to rank with confidence."]}}